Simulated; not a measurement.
{"formula": "CdBeTe2", "space_group": "Pna2_1", "property": "dielectric response", "method": {"name": "r²SCAN perturbation theory for the field, and r²SCAN+rVV10 finite displacements for the vibrations, at 0 K", "program": "dft", "known_error": "In our tests against measurements, in r²SCAN, electronic permittivities of main-group and closed-shell compounds were typically 4% too high (65 crystals), and static ones under 20 were 4% off (85, mostly measured at room temperature)."}, "notes": ["The indices and the reflectance, at normal incidence, hold well below the gap and above the vibrations, and the polarisability is by Clausius and Mossotti's relation. A single permittivity is a mean over directions, and the single index and the reflectance follow from the mean electronic permittivity. The principal indices are listed lowest first, and the birefringence is their spread.", "Tensors have x along a and y in the plane of a and b, and a Born tensor is that of the atom at its site's listed position, with a row for each direction of the field. An element's sites are numbered in the structure's order.", "The listed frequencies are harmonic, at Γ and transverse, with each degenerate set given once. Stability away from Γ wasn't calculated.", "The static permittivity is for a cell that keeps its shape, so it leaves out any part from a piezoelectric strain.", "The values leave out spin–orbit coupling.", "The remaining notes are on the crystal's structure and ground state.", "The gap in r²SCAN+rVV10 is typically 20 to 30% too narrow, by our tests.", "With spin–orbit coupling a gap in r²SCAN+rVV10 is usually too narrow, so it needn't be nearer the real one than the gap without."], "values": {"static_permittivity": 9.69, "electronic_permittivity": 7.27, "ionic_permittivity": 2.42, "refractive_index": 2.7, "principal_refractive_indices": [2.654, 2.713, 2.719], "birefringence": 0.065, "reflectance_below_the_gap": 0.211, "electronic_polarisability_Å3_per_formula_unit": 17.9, "static_permittivity_tensor": [[9.35, 0, 0], [0, 9.69, 0], [0, 0, 10.0]], "electronic_permittivity_tensor": [[7.05, 0, 0], [0, 7.36, 0], [0, 0, 7.39]], "born_charges_e": [{"site": "Cd", "mean": 2.11, "tensor": [[1.99, -0.05, 0.07], [0.1, 2.14, 0.08], [-0.02, -0.09, 2.2]]}, {"site": "Be", "mean": 1.55, "tensor": [[1.58, 0.06, -0.05], [-0.1, 1.45, -0.11], [0.04, 0.1, 1.62]]}, {"site": "Te1", "mean": -1.85, "tensor": [[-1.64, -0.06, -0.02], [-0.1, -1.82, -0.11], [-0.04, -0.16, -2.08]]}, {"site": "Te2", "mean": -1.81, "tensor": [[-1.93, 0.11, 0.05], [0.07, -1.77, 0.06], [0.04, 0.07, -1.74]]}], "infrared_active_frequencies_cm-1": [39, 40, 48, 58, 60, 67, 80, 83, 92, 96, 110, 125, 129, 138, 143, 146, 147, 149, 150, 150, 154, 154, 159, 160, 400, 407, 412, 418, 429, 430, 433, 452, 456], "permittivity_that_each_adds": [0.0, 0.0, 0.01, 0.06, 0.01, 0.0, 0.05, 0.22, 0.25, 0.18, 0.02, 0.01, 0.0, 0.0, 0.01, 0.05, 0.29, 0.0, 0.11, 0.11, 0.24, 0.01, 0.03, 0.01, 0.01, 0.16, 0.03, 0.1, 0.07, 0.15, 0.07, 0.12, 0.03], "other_optical_frequencies_cm-1": [40, 55, 65, 87, 111, 125, 150, 155, 158, 418, 421, 452], "highest_polar_longitudinal_frequency_cm-1": 465}, "structure": {"cell": {"a": 7.326, "b": 8.611, "c": 7.044}, "sites": [["Cd", "4a", 0.0871, 0.1232, 0], ["Be", "4a", 0.0735, 0.6261, 0.0023], ["Te", "4a", 0.0592, 0.6021, 0.6542], ["Te", "4a", 0.1062, 0.1479, 0.602]], "relaxed_in": "r²SCAN+rVV10", "starting_structure": "a calculated one from the Alexandria database"}, "ground_state": {"method": "r²SCAN+rVV10", "program": "dft", "energy_above_hull_meV_per_atom": 18, "magnetic_order": "none"}, "notes_on_the_results": {"notes": ["Of the 2.42 that the ions add to the mean permittivity, 0.29 comes from the vibration at 147 cm⁻¹ (kinetic energy 55% Te and 44% Cd), 0.25 from that at 92 cm⁻¹ (71% Te and 26% Cd) and 0.24 from that at 154 cm⁻¹ (65% Te and 35% Cd). The lowest vibration that adds 0.1 or more is at 83 cm⁻¹ (64% Te and 32% Cd), and adds 0.22. The polar vibrations' mean frequency, weighted by what each adds and taken over inverse squares, is 132 cm⁻¹. That leaves out those under 80 cm⁻¹, which together add only 0.09.", "The lowest optical vibration's kinetic energy is 55% Te and 44% Cd, and the highest one's 98% Be."]}, "run_times": {"this_property": ["r²SCAN+rVV10 finite-difference Γ-point phonons with their ground state (16 atoms, 36 k-points): 3.0 min on 16 vCPUs (AMD EPYC).", "r²SCAN DFPT permittivity and Born charges with their ground state (16 atoms, 36 k-points, further k-points of its own for the field's response): 63 s on 16 vCPUs (AMD EPYC).", "Together these used 65 vCPU-minutes."]}}